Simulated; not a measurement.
{"formula": "CrO3", "space_group": "Pnma", "property": "refractive index and optical absorption", "method": {"name": "r²SCAN+rVV10 by independent particles, moved to HSE06's gap, without excitons, local fields, phonons or spin–orbit coupling", "program": "dft", "known_error": "In our tests on 54 crystals with direct gaps over 1.2 eV, it missed the refractive index measured below the gap by 3% on average, while Abbe numbers were about a quarter too high, and absorption near the edge was often only half the measured."}, "notes": ["Local fields would lower the index and the absorption most for light polarised perpendicular to its chains.", "The chromate ion also absorbs light below this gap, by an excitation within the ion, so the gap is no edge of absorption. The onsets and the Abbe number are then too high, and the index too low.", "The onsets share the error of HSE06's gap. We have no test on chromates, and in our tests on 35 oxides of other early transition metals with wide gaps, HSE06 lay 1.0 eV above the measured edge of absorption on average.", "The remaining notes are on the crystal's structure and ground state.", "The gap in r²SCAN+rVV10 is typically 20 to 30% too narrow, by our tests."], "values": {"refractive_index_at_long_wavelengths": 2.25, "electronic_permittivity": 5.09, "refractive_index_at_589_nm": 2.4, "refractive_index_at_589_nm_by_polarisation": {"along a": 2.27, "along b": 2.51, "along c": 2.41}, "birefringence_at_long_wavelengths": 0.239, "birefringence_at_589_nm": 0.245, "abbe_number": null, "onset_of_direct_absorption_at_1_per_μm_eV": 3.0, "onset_above_band_gap_eV": 0.33, "onset_of_direct_absorption_at_10_per_μm_eV": 3.55, "direct_absorption_at_589_nm_per_μm": 0, "efficiency_of_an_ideal_solar_cell_0.5_μm_thick_by_direct_absorption_percent": 4.2}, "measured": ["Measured on CrO3 (Ama2): refractive index 1.722 (film, at 248 nm).", "Measured on CrO3 (Ama2): refractive index 1.874 (film, at 564 nm)."], "structure": {"cell": {"a": 5.573, "b": 7.77, "c": 5.007}, "sites": [["Cr", "4c", 0.2366, 0.25, 0.0595], ["O", "4c", 0.0305, 0.25, 0.3165], ["O", "8d", 0.1988, 0.088, 0.8786]], "relaxed_in": "r²SCAN+rVV10", "starting_structure": "a calculated one from the Alexandria database"}, "ground_state": {"method": "r²SCAN+rVV10", "program": "dft", "energy_above_hull_meV_per_atom": 64, "magnetic_order": "none"}, "notes_on_the_results": {"notes": ["Every transition is moved up by 1.13 eV, which makes the least direct gap 2.71 eV, as in HSE06. The band gap in HSE06 is 2.67 eV, and without phonons nothing is absorbed between the two.", "The transition across r²SCAN+rVV10's least direct gap, at Γ, is forbidden or nearly so: its Kane energy 2|p|²/m is under 0.01 eV. The first transition at that point whose mean Kane energy is 1 eV or more lies 1.92 eV higher.", "Some polarisation reaches 1 per μm at 2.94 eV, and at 3.41 eV all of them do, a spread of 0.47 eV. By axis, it is first reached at 3.31 eV along a, 2.94 eV along b and 3.41 eV along c.", "Up to 10 eV, the mean ε₂, smoothed by 0.1 eV, has peaks of 7.4 at 4.7 eV and 4.8 at 9.1 eV.", "The mean index rises by 0.1306 from 656 to 486 nm, for an Abbe number of 10.7, which doesn't count, since the crystal absorbs at or near those wavelengths.", "Sunlight (AM1.5G) offers 4.3 mA/cm² above the band gap of 2.67 eV, of which a film 500 nm thick on a mirror, with no reflection at its front, absorbs 1.9. With only the radiative loss of a perfect absorber with that gap, a film's efficiency would be 4.2%.", "The remaining notes are on the crystal's structure and ground state.", "Another structure of this formula, one from the Materials Project in space group Ama2, lies 21 meV per atom below the crystal."]}, "run_times": {"this_property": ["HSE06 single point with band energies (16 atoms, 54 k-points, bands at 6 k-points): 20 s on 16 vCPUs (AMD EPYC).", "r²SCAN+rVV10 single point with independent-particle optics (16 atoms, 90 k-points, 132 bands, k·p interpolation between the k-points): 67 s on 4 vCPUs (Intel Xeon).", "r²SCAN+rVV10 single point with independent-particle optics (16 atoms, 90 k-points, 1 k-point for the optics, 43 empty bands): 29 s on 4 vCPUs (Intel Xeon).", "Together these used 12 vCPU-minutes."]}}